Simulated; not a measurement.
{"formula": "Sc2MnFeSi2C", "space_group": "Cm", "property": "orbital make-up of the electronic states", "method": {"name": "r²SCAN, with Löwdin's projections of the states", "program": "our DFT code", "known_error": "In our tests on 61 crystals, our DFT code and VASP agreed within 0.05 eV on a centre and 1 point on a share nine times in ten, but another choice of orbitals often changes a share by 10 to 60% of itself, and typically moves a centre by 0.1 eV, or by 0.3 for an early metal's d and 0.7 for a metal's p."}, "notes": ["Our DFT code projects the states on free atoms' orbitals, made orthogonal by Löwdin's method, and our own script averages over energy, so counts and shares are approximate.", "A shell's centre is the mean energy of the middle 80% of its filled states, over all its element's atoms, and its marks are the means around their 10% and 90% points. Its count includes its share of the bonds, so a formally empty shell has one too.", "Energies are from the Fermi level, and states are counted down to −12 eV, or −17 for Sc 3d, Si 3p and C 2p. A shell may have gaps between its marks, so its centre is a mean and needn't be a level. Weight in a distant band can pull a mark far out, and the centre too.", "Densities of states are of both spins, and are converged to about 5%, except beside narrow peaks and in dips. Those at the Fermi level are averaged over about 0.1 eV, so beside a steep edge they take in its tail.", "The rest of the states lies in shells that aren't named, such as most elements' outer s, or in no orbital, as between the atoms. Most metals' empty p shells aren't projected on, so their neighbours' counts and shares take in part of that weight.", "The d shell of Sc is wide enough to take in part of the neighbours' states, so its weight in the filled states and at the Fermi level can be too high.", "The remaining notes are on the crystal's structure and ground state.", "r²SCAN puts the magnetic metals Cr, Fe and Co too low in energy beside many of their compounds, so one that has been made can seem unstable, most of all where that element is among its competing phases.", "r²SCAN can give a metal moments that are too large, or that the real one lacks, and can choose the wrong order."], "values": {"filled_shells": {"Sc 3d": {"electrons_per_atom": 1.9, "centre_eV": -2.42, "lower_mark_eV": null, "upper_mark_eV": -0.4}, "Mn 3d": {"electrons_per_atom": 5.9, "centre_eV": -2.45, "lower_mark_eV": -4.7, "upper_mark_eV": -0.6}, "Fe 3d": {"electrons_per_atom": 6.8, "centre_eV": -2.64, "lower_mark_eV": -4.7, "upper_mark_eV": -0.8}, "Si 3p": {"electrons_per_atom": 3.2, "centre_eV": -3.49, "lower_mark_eV": -6.4, "upper_mark_eV": -1.3}, "C 2p": {"electrons_per_atom": 3.4, "centre_eV": -3.77, "lower_mark_eV": -5.1, "upper_mark_eV": -1.5}}, "states_at_the_fermi_level_per_eV_per_atom": 0.39, "mean_states_per_eV_per_atom_in_ranges_from_the_fermi_level": {"−1.5 to 0 eV": 0.63, "−0.3 to 0 eV": 0.47, "0 to 0.3 eV": 0.44, "0 to 1.5 eV": 0.57}, "shares_at_the_fermi_level_percent": {"Sc 3d": 33, "Mn 3d": 24, "Fe 3d": 19, "Si 3p": 12, "C 2p": 5, "the rest": 7}, "states_at_the_fermi_level_per_eV_per_atom_of_its_element": {"Sc 3d": 0.45, "Mn 3d": 0.65, "Fe 3d": 0.51, "Si 3p": 0.17, "C 2p": 0.12}}, "structure": {"cell": {"a": 10.338, "b": 3.587, "c": 6.615, "beta": 126.44}, "sites": [["Sc", "2a", 0, 0, 0], ["Sc", "2a", 0.1321, 0, 0.5691], ["Mn", "2a", 0.3628, 0, 0.1994], ["Fe", "2a", 0.7689, 0, 0.3704], ["Si", "2a", 0.4231, 0, 0.6117], ["Si", "2a", 0.7051, 0, 0.9545], ["C", "2a", 0.5659, 0, 0.2854]], "relaxed_in": "r²SCAN", "starting_structure": "a calculated one from the Open Quantum Materials Database"}, "ground_state": {"method": "r²SCAN", "program": "our DFT code", "energy_above_hull_meV_per_atom": 5, "magnetic_order": "antiferromagnetic"}, "notes_on_the_results": {"notes": ["Part of Sc 3d lies far down, among the s bands, which pull its lower mark down to −7.3 eV, so that isn't given as a value.", "Within 1.5 eV of the Fermi level the density of states, per eV and atom and averaged over about 0.1 eV, is highest (0.93) at −1.45 eV. It stays above half of that from −1.73 to −0.33 eV, which reaches beyond those 1.5 eV. Within 1.5 eV of the Fermi level it is lowest (0.38) at +0.05 eV."]}, "run_times": {"this_property": ["Our DFT code, r²SCAN single point with density of states (14 atoms, 300 k-points, 1,440-point k-mesh for the density of states, spin-polarised): 3.5 min on 16 vCPUs (AMD EPYC)."]}}